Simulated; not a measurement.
{"series": "Ions by the loss of I from GeClₙI2, in the gas", "what_changes": "the number of Cl ligands, n", "about": "These values are gathered from the members' own records, and the series may have further members that aren't given here. A pair of members is compared in the methods that have both. The methods disagree on it if two put it in opposite orders, each by more than any stated margin, and it's otherwise too close to tell if one is within that margin. Signs are counted likewise. A percentage is null where the mean size is within the margin. Agreement between methods doesn't show that they're right.", "quantities": [{"quantity": "the threshold at 0 K of dissociative attachment, with the electron on what is lost, in eV", "methods_and_checks": ["A threshold is the least energy that an electron has to bring for the parts at rest, with no barrier or resonance calculated, and a negative one means that the step gives out energy. Single points in PySCF, in a triple-zeta basis with diffuse functions (quadruple zeta for CCSD(T)), on ωB97X-D3(BJ) structures, with a shared spin–orbit shift and, unless the value is vertical, zero-point energy. A member may never have been made. Each ion has the lowest form that any start reached. Other isomers weren't searched for, and may lie lower. Thresholds of attachment aren't checked against measurements."], "members": [{"member": "e⁻ + GeI2 → GeI + I⁻", "ωB97M-V": -0.37, "PBE0-D3(BJ)": -0.23, "r²SCAN-D4": -0.27, "B2GP-PLYP-D3(BJ)": -0.2, "CCSD(T)": -0.35}, {"member": "e⁻ + GeClI2 → GeClI + I⁻", "ωB97M-V": -2.1, "PBE0-D3(BJ)": -1.87, "r²SCAN-D4": -1.87, "B2GP-PLYP-D3(BJ)": -1.92, "CCSD(T)": -2.07}, {"member": "e⁻ + GeCl2I2 → GeCl2I + I⁻", "ωB97M-V": -0.6, "PBE0-D3(BJ)": -0.55, "r²SCAN-D4": -0.68, "B2GP-PLYP-D3(BJ)": -0.44, "CCSD(T)": -0.51}], "agreement": {"margin": 0.05, "all methods": {"on_each_member's_sign": {"agree": 3, "disagree": 0}, "on_each_pair's_order": {"agree": 3, "disagree": 0}}, "PBE0-D3(BJ) against ωB97M-V": {"on_each_member's_sign": {"agree": 3, "disagree": 0}, "on_each_pair's_order": {"agree": 3, "disagree": 0}, "mean_difference": 0.14, "mean_absolute_difference_as_percent_of_the_mean_size": 13.7, "mean_absolute_difference_in_changes_between_members_as_percent_of_their_mean_size": 10.4}, "r²SCAN-D4 against ωB97M-V": {"on_each_member's_sign": {"agree": 3, "disagree": 0}, "on_each_pair's_order": {"agree": 3, "disagree": 0}, "mean_difference": 0.0833, "mean_absolute_difference_as_percent_of_the_mean_size": 13.4, "mean_absolute_difference_in_changes_between_members_as_percent_of_their_mean_size": 17.9}, "B2GP-PLYP-D3(BJ) against ωB97M-V": {"on_each_member's_sign": {"agree": 3, "disagree": 0}, "on_each_pair's_order": {"agree": 3, "disagree": 0}, "mean_difference": 0.17, "mean_absolute_difference_as_percent_of_the_mean_size": 16.6, "mean_absolute_difference_in_changes_between_members_as_percent_of_their_mean_size": 1.2}, "CCSD(T) against ωB97M-V": {"on_each_member's_sign": {"agree": 3, "disagree": 0}, "on_each_pair's_order": {"agree": 3, "disagree": 0}, "mean_difference": 0.0467, "mean_absolute_difference_as_percent_of_the_mean_size": 4.6, "mean_absolute_difference_in_changes_between_members_as_percent_of_their_mean_size": 4.0}}}, {"quantity": "the threshold at 0 K of dissociative ionisation, in eV", "methods_and_checks": ["A threshold is the least energy that an electron has to bring for the parts at rest, with no barrier or resonance calculated, and a negative one means that the step gives out energy. Single points in PySCF, in a triple-zeta basis with diffuse functions (quadruple zeta for CCSD(T)), on ωB97X-D3(BJ) structures, with a shared spin–orbit shift and, unless the value is vertical, zero-point energy. A member may never have been made. Each ion has the lowest form that any start reached. Other isomers weren't searched for, and may lie lower. The check that follows covers only the members that are marked as within it. On 16 measured thresholds of dissociative ionisation (of halomethanes, three hydrides and three carbonyls), ωB97M-V is off by a mean of 0.25 eV (2.1%), which passes the limit of 3% that was set beforehand, as do its trends."], "members": [{"member": "e⁻ + GeI2 → GeI⁺ + I + 2 e⁻", "ωB97M-V": 9.76, "PBE0-D3(BJ)": 9.99, "r²SCAN-D4": 10.03, "B2GP-PLYP-D3(BJ)": 9.86, "CCSD(T)": 9.77}, {"member": "e⁻ + GeClI2 → GeClI⁺ + I + 2 e⁻", "ωB97M-V": 10.25, "PBE0-D3(BJ)": 10.43, "r²SCAN-D4": 10.43, "B2GP-PLYP-D3(BJ)": 10.36, "CCSD(T)": 10.3}, {"member": "e⁻ + GeCl2I2 → GeCl2I⁺ + I + 2 e⁻", "ωB97M-V": 10.48, "PBE0-D3(BJ)": 10.6, "r²SCAN-D4": 10.56, "B2GP-PLYP-D3(BJ)": 10.56, "CCSD(T)": 10.51}], "agreement": {"margin": 0.05, "all methods": {"on_each_member's_sign": {"agree": 3, "disagree": 0}, "on_each_pair's_order": {"agree": 3, "disagree": 0}}, "PBE0-D3(BJ) against ωB97M-V": {"on_each_member's_sign": {"agree": 3, "disagree": 0}, "on_each_pair's_order": {"agree": 3, "disagree": 0}, "mean_difference": 0.177, "mean_absolute_difference_as_percent_of_the_mean_size": 1.7, "mean_absolute_difference_in_changes_between_members_as_percent_of_their_mean_size": 15.3}, "r²SCAN-D4 against ωB97M-V": {"on_each_member's_sign": {"agree": 3, "disagree": 0}, "on_each_pair's_order": {"agree": 3, "disagree": 0}, "mean_difference": 0.177, "mean_absolute_difference_as_percent_of_the_mean_size": 1.7, "mean_absolute_difference_in_changes_between_members_as_percent_of_their_mean_size": 26.4}, "B2GP-PLYP-D3(BJ) against ωB97M-V": {"on_each_member's_sign": {"agree": 3, "disagree": 0}, "on_each_pair's_order": {"agree": 3, "disagree": 0}, "mean_difference": 0.0967, "mean_absolute_difference_as_percent_of_the_mean_size": 1.0, "mean_absolute_difference_in_changes_between_members_as_percent_of_their_mean_size": 4.2}, "CCSD(T) against ωB97M-V": {"on_each_member's_sign": {"agree": 3, "disagree": 0}, "on_each_pair's_order": {"agree": 3, "disagree": 0}, "mean_difference": 0.03, "mean_absolute_difference_as_percent_of_the_mean_size": 0.3, "mean_absolute_difference_in_changes_between_members_as_percent_of_their_mean_size": 5.6}}}, {"quantity": "the threshold at 0 K of dissociative attachment, with the electron on what remains, in eV", "methods_and_checks": ["A threshold is the least energy that an electron has to bring for the parts at rest, with no barrier or resonance calculated, and a negative one means that the step gives out energy. Single points in PySCF, in a triple-zeta basis with diffuse functions (quadruple zeta for CCSD(T)), on ωB97X-D3(BJ) structures, with a shared spin–orbit shift and, unless the value is vertical, zero-point energy. A member may never have been made. Each ion has the lowest form that any start reached. Other isomers weren't searched for, and may lie lower. Thresholds of attachment aren't checked against measurements."], "members": [{"member": "e⁻ + GeI2 → GeI⁻ + I", "ωB97M-V": 1.1, "PBE0-D3(BJ)": 1.22, "r²SCAN-D4": 1.14, "B2GP-PLYP-D3(BJ)": 1.28, "CCSD(T)": 1.07}, {"member": "e⁻ + GeClI2 → GeClI⁻ + I", "ωB97M-V": -0.87, "PBE0-D3(BJ)": -0.62, "r²SCAN-D4": -0.62, "B2GP-PLYP-D3(BJ)": -0.65, "CCSD(T)": -0.82}, {"member": "e⁻ + GeCl2I2 → GeCl2I⁻ + I", "ωB97M-V": -1.52, "PBE0-D3(BJ)": -1.3, "r²SCAN-D4": -1.36, "B2GP-PLYP-D3(BJ)": -1.3, "CCSD(T)": -1.39}], "agreement": {"margin": 0.05, "all methods": {"on_each_member's_sign": {"agree": 3, "disagree": 0}, "on_each_pair's_order": {"agree": 3, "disagree": 0}}, "PBE0-D3(BJ) against ωB97M-V": {"on_each_member's_sign": {"agree": 3, "disagree": 0}, "on_each_pair's_order": {"agree": 3, "disagree": 0}, "mean_difference": 0.197, "mean_absolute_difference_as_percent_of_the_mean_size": 16.9, "mean_absolute_difference_in_changes_between_members_as_percent_of_their_mean_size": 5.0}, "r²SCAN-D4 against ωB97M-V": {"on_each_member's_sign": {"agree": 3, "disagree": 0}, "on_each_pair's_order": {"agree": 3, "disagree": 0}, "mean_difference": 0.15, "mean_absolute_difference_as_percent_of_the_mean_size": 12.9, "mean_absolute_difference_in_changes_between_members_as_percent_of_their_mean_size": 8.0}, "B2GP-PLYP-D3(BJ) against ωB97M-V": {"on_each_member's_sign": {"agree": 3, "disagree": 0}, "on_each_pair's_order": {"agree": 3, "disagree": 0}, "mean_difference": 0.207, "mean_absolute_difference_as_percent_of_the_mean_size": 17.8, "mean_absolute_difference_in_changes_between_members_as_percent_of_their_mean_size": 1.5}, "CCSD(T) against ωB97M-V": {"on_each_member's_sign": {"agree": 3, "disagree": 0}, "on_each_pair's_order": {"agree": 3, "disagree": 0}, "mean_difference": 0.05, "mean_absolute_difference_as_percent_of_the_mean_size": 6.0, "mean_absolute_difference_in_changes_between_members_as_percent_of_their_mean_size": 6.1}}}]}